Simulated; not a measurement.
{"material": "MoRh₃ on diamond(111)", "family": "contacts to diamond", "design": {"semiconductor": "diamond", "face": "(111)", "contact": "MoRh3", "termination": null}, "name": "MoRh₃ on diamond(111)", "semiconductor": "diamond", "semiconductor_face": "(111)", "contact": "MoRh3", "contact_structure": "relaxed from COD 1523677", "contact_space_group": "P6_3/mmc", "spin": "none, so any magnetic order is left out", "terminating_element": null, "segregated_element": null, "method": "Periodic cells of alternating semiconductor and contact, each with two interfaces and its own orientation of the contact, which takes the strain. The learned potential PET-MAD chose each cell's endings and arrangement. Our DFT code then relaxed all but the semiconductor's middle in r²SCAN (PAW, 480 eV). A barrier joins r²SCAN's Fermi level to the bulk's HSE06 band edges through the electrostatic potential in that middle, with spin–orbit coupling in the valence edge. It and the interface energy are means of the cell's two interfaces. The interface energy is against the bulk semiconductor and the strained contact, whose strain energy is the learned potential's, at the chemical potentials given, which are in the middle of any range that is left free, and against the pure element for any added atoms. That with no reservoir has each cell at the potentials that favour it least, of those that the two crystals allow. A relaxation has settled once its forces are under 0.12 eV/Å and the next step promises under 0.03 eV, or once they are under 0.35 eV/Å and two steps have gained under 0.03 eV.", "check_against_measurements": {"summary": "This method failed its comparison with measurements on such contacts. Against published hole barriers of 38 contacts on bare or terminated diamond, it was 0.62 eV off (root mean square), and 0.31 eV too high on average. The difference between two contacts or terminations was 0.66 eV off, which ties with the 0.67 eV of predicting none. Compounds and interface energies are unchecked. That comparison came before terminated faces were made to keep their order, and a rerun of most of those cases was no better. The calculated gap is 5.30 eV, against a measured 5.47 (as quoted by Baumann and Nemanich, Journal of Applied Physics 83, 2072, 1998). So these values are this method's, and aren't known to be a real contact's.", "properties": {}}, "notes": ["with one cell, the barrier is that of the arrangement found, and another search could give a different one", "every interface is clean and at 0 K; the search lets the outer 3 to 4 Å of each crystal mix, which for a reactive metal can take up most or all of the contact, as that may be only 11 Å thick", "the search is short and can miss the lowest arrangement, and the barriers have no image lowering or band bending", "the k-mesh is shifted to leave out the zone's centre, so states at a band's very edge aren't sampled; a negative barrier means that the Fermi level lies in the band, and its size is rough", "VASP supplied the band edges' small steps from the k-mesh to the true extrema, and the spin–orbit shift"], "electron_barrier_eV": 3.77, "hole_barrier_eV": 1.53, "hse06_band_gap_eV": 5.3, "interface_energy_J_per_m2": 3.93, "interface_energy_with_no_reservoir_J_per_m2": 4.06, "values_are": "means over the cells", "cells_without_a_result": 0, "barrier_standard_error_eV": 0.14, "barrier_standard_error_is": "from the 0.14 eV by which such a contact's cells usually scatter", "chemical_potentials_against_the_elements_eV": {"C": 0.0, "Mo": -0.52, "Rh": -0.17}, "cells": [{"contact_face": "(11-20)", "contact_strains_percent": [6.5, 0.6], "area_angstrom2": 43.9, "formula": "C144Mo12Rh32", "electron_barrier_eV": 3.77, "hole_barrier_eV": 1.53, "interface_energy_J_per_m2": 3.93, "k_mesh": [6, 4, 1], "largest_force_eV_per_angstrom": 0.324, "relaxation_settled": true, "thickest_mixed_layer_angstrom": 0.0, "contact_atoms": 44, "contact_atoms_over_3.6_angstrom_from_the_semiconductors": 28, "structure_from_the_learned_potential": {"lattice_angstrom": [[0.0, 4.361, 0.0], [-10.071, 0.0, 0.0], [2.531, -1.274, 33.709]], "species": ["Rh", "Rh", "Mo", "Mo", "Rh", "Rh", "Rh", "Rh", "Mo", "Mo", "Rh", "Rh", "C", "C", "C", "C", "C", "C", "C", "C", "C", "C", "C", "C", "C", "C", "C", "C", "C", "C", "C", "C", "C", "C", "C", "C", "C", "C", "C", "C", "C", "C", "C", "C", "C", "C", "C", "C", "C", "C", "C", "C", "C", "C", "C", "C", "C", "C", "C", "C", "C", "C", "C", "C", "C", "C", "C", "C", "C", "C", "C", "C", "C", "C", "C", "C", "C", "C", "C", "C", "C", "C", "C", "C", "C", "C", "C", "C", "C", "C", "C", "C", "C", "C", "C", "C", "C", "C", "C", "C", "C", "C", "C", "C", "C", "C", "C", "C", "C", "C", "C", "C", "C", "C", "C", "C", "C", "C", "C", "C", "C", "C", "C", "C", "C", "C", "C", "C", "C", "C", "C", "C", "C", "C", "C", "C", "C", "C", "C", "C", "C", "C", "C", "C", "C", "C", "C", "C", "C", "C", "C", "C", "C", "C", "C", "C", "Rh", "Rh", "Mo", "Mo", "Rh", "Rh", "Rh", "Rh", "Mo", "Mo", "Rh", "Rh", "Rh", "Rh", "Rh", "Rh", "Mo", "Rh", "Rh", "Mo", "Rh", "Rh", "Rh", "Rh", "Mo", "Rh", "Rh", "Mo", "Rh", "Rh", "Rh", "Rh"], "cartesian_positions_angstrom": [[-1.121, 3.548, -12.86], [-7.707, 1.366, -12.861], [-6.066, 3.549, -12.815], [-2.767, 1.367, -12.815], [-3.626, 3.575, -11.508], [-5.205, 1.394, -11.507], [-0.176, 1.372, -11.525], [-8.658, 3.551, -11.526], [-7.767, 1.428, -10.28], [-1.07, 3.611, -10.278], [-2.649, 1.383, -10.234], [-6.183, 3.564, -10.234], [-8.803, 0.736, -8.487], [-0.033, 2.919, -8.482], [-5.073, 2.933, -8.469], [-3.756, 0.757, -8.467], [-2.514, 2.886, -8.46], [-6.318, 0.708, -8.458], [-1.28, 0.716, -8.451], [-7.555, 2.891, -8.452], [-3.785, 3.645, -8.068], [-5.044, 1.461, -8.071], [-8.824, 3.637, -8.031], [-10.079, 1.456, -8.033], [-7.561, 1.443, -7.96], [-1.275, 3.63, -7.957], [-2.527, 1.451, -7.918], [-6.305, 3.63, -7.924], [-8.821, 3.632, -6.433], [-3.787, 3.641, -6.436], [-10.078, 1.452, -6.433], [-5.042, 1.46, -6.438], [-7.556, 1.45, -6.406], [-2.526, 1.456, -6.389], [-1.274, 3.634, -6.399], [-6.309, 3.639, -6.393], [-10.078, 4.361, -5.918], [-8.818, 2.179, -5.922], [-5.045, 4.369, -5.923], [-3.787, 2.192, -5.92], [-6.302, 2.182, -5.906], [-7.569, 0.0, -5.903], [-2.534, 0.004, -5.905], [-1.265, 2.176, -5.902], [0.004, -0.0, -4.368], [-8.815, 2.182, -4.37], [-7.556, -0.001, -4.361], [-6.293, 2.18, -4.363], [-5.035, 0.005, -4.372], [-1.257, 2.181, -4.36], [-3.782, 2.184, -4.366], [-2.522, 4.359, -4.363], [-3.779, 0.727, -3.848], [-5.04, 2.909, -3.853], [-1.257, 0.728, -3.853], [-2.517, 2.907, -3.852], [-8.812, 0.729, -3.85], [-0.001, 2.905, -3.851], [-6.296, 0.731, -3.849], [-7.556, 2.906, -3.855], [-3.777, 0.727, -2.313], [-5.036, 2.907, -2.313], [-1.259, 0.727, -2.313], [-2.518, 2.907, -2.313], [-8.812, 0.727, -2.313], [0.0, 2.907, -2.313], [-6.294, 0.727, -2.313], [-7.553, 2.907, -2.313], [-2.518, 1.454, -1.799], [-3.777, 3.634, -1.799], [0.0, 1.454, -1.799], [-1.259, 3.634, -1.799], [-7.553, 1.454, -1.799], [-8.812, 3.634, -1.799], [-5.036, 1.454, -1.799], [-6.294, 3.634, -1.799], [-2.518, 1.454, -0.257], [-3.777, 3.634, -0.257], [0.0, 1.454, -0.257], [-1.259, 3.634, -0.257], [-7.553, 1.454, -0.257], [-8.812, 3.634, -0.257], [-5.036, 1.454, -0.257], [-6.294, 3.634, -0.257], [-1.259, 2.18, 0.257], [-2.518, 4.361, 0.257], [-8.812, 2.18, 0.257], [0.0, 4.361, 0.257], [-6.294, 2.18, 0.257], [-7.553, 4.361, 0.257], [-3.777, 2.18, 0.257], [-5.036, 4.361, 0.257], [-1.259, 2.18, 1.799], [-2.518, 4.361, 1.799], [-8.812, 2.18, 1.799], [0.0, 4.361, 1.799], [-6.294, 2.18, 1.799], [-7.553, 4.361, 1.799], [-3.777, 2.18, 1.799], [-5.036, 4.361, 1.799], [0.0, 2.907, 2.313], [-1.259, 0.727, 2.313], [-7.553, 2.907, 2.313], [-8.812, 0.727, 2.313], [-5.036, 2.907, 2.313], [-6.294, 0.727, 2.313], [-2.518, 2.907, 2.313], [-3.777, 0.727, 2.313], [-0.003, 2.904, 3.85], [-1.26, 0.725, 3.853], [-7.552, 2.907, 3.852], [-8.811, 0.723, 3.85], [-5.039, 2.909, 3.85], [-6.296, 0.726, 3.853], [-2.515, 2.906, 3.847], [-3.778, 0.731, 3.851], [-3.772, 3.636, 4.36], [-8.811, 3.632, 4.363], [-5.04, 1.458, 4.359], [-0.002, 1.451, 4.36], [-7.551, 1.45, 4.365], [-2.517, 1.452, 4.363], [-1.261, 3.632, 4.367], [-6.298, 3.633, 4.366], [-3.773, 3.638, 5.902], [-0.0, 1.453, 5.904], [-5.039, 1.457, 5.904], [-8.81, 3.628, 5.904], [-7.552, 1.453, 5.92], [-2.519, 1.461, 5.915], [-1.26, 3.636, 5.914], [-6.295, 3.636, 5.917], [-3.784, 2.188, 6.393], [-5.029, 4.363, 6.388], [-8.815, 2.178, 6.39], [0.005, 4.358, 6.396], [-7.557, 4.358, 6.433], [-6.294, 2.182, 6.431], [-2.518, 4.367, 6.428], [-1.255, 2.184, 6.432], [-8.812, 2.187, 7.92], [-5.037, 0.002, 7.919], [-10.071, 0.01, 7.956], [-3.78, 2.191, 7.952], [-2.521, -0.002, 8.029], [-1.262, 2.177, 8.032], [-6.295, 2.173, 8.064], [-7.552, 4.353, 8.066], [-10.063, 2.925, 8.445], [-3.791, 0.746, 8.442], [-8.827, 0.744, 8.453], [-5.02, 2.925, 8.455], [-6.264, 0.701, 8.466], [-7.582, 2.882, 8.47], [-1.243, 0.714, 8.485], [-2.538, 2.897, 8.482], [-8.681, 2.256, 10.237], [-5.16, 0.077, 10.237], [-3.581, 2.212, 10.27], [-0.197, 0.028, 10.274], [-2.681, 0.084, 11.519], [-1.09, 2.264, 11.522], [-7.709, 0.062, 11.506], [-6.134, 2.244, 11.509], [-5.268, 0.088, 12.812], [-8.573, 2.269, 12.813], [-0.143, 0.087, 12.858], [-3.625, 2.268, 12.856], [-2.711, 0.089, 14.19], [-1.058, 2.269, 14.191], [-7.752, 0.088, 14.18], [-6.084, 2.269, 14.182], [-3.535, 2.271, 15.542], [-8.656, 2.27, 15.522], [-5.183, 0.09, 15.523], [-0.239, 0.09, 15.543], [-7.749, 0.091, 16.833], [-6.089, 2.271, 16.834], [-2.714, 0.09, 16.873], [-1.052, 2.271, 16.875], [-8.569, 2.272, 18.164], [-3.62, 2.272, 18.186], [-0.147, 0.092, 18.186], [-5.275, 0.091, 18.166], [-2.716, 0.092, 19.526], [-1.05, 2.273, 19.526], [-7.745, 0.092, 19.516], [-6.092, 2.272, 19.518]]}, "structure_relaxed_in_r2scan": {"lattice_angstrom": [[0.0, 4.361, 0.0], [-10.071, 0.0, 0.0], [2.515, -1.281, 33.707]], "species": ["Rh", "Rh", "Mo", "Mo", "Rh", "Rh", "Rh", "Rh", "Mo", "Mo", "Rh", "Rh", "C", "C", "C", "C", "C", "C", "C", "C", "C", "C", "C", "C", "C", "C", "C", "C", "C", "C", "C", "C", "C", "C", "C", "C", "C", "C", "C", "C", "C", "C", "C", "C", "C", "C", "C", "C", "C", "C", "C", "C", "C", "C", "C", "C", "C", "C", "C", "C", "C", "C", "C", "C", "C", "C", "C", "C", "C", "C", "C", "C", "C", "C", "C", "C", "C", "C", "C", "C", "C", "C", "C", "C", "C", "C", "C", "C", "C", "C", "C", "C", "C", "C", "C", "C", "C", "C", "C", "C", "C", "C", "C", "C", "C", "C", "C", "C", "C", "C", "C", "C", "C", "C", "C", "C", "C", "C", "C", "C", "C", "C", "C", "C", "C", "C", "C", "C", "C", "C", "C", "C", "C", "C", "C", "C", "C", "C", "C", "C", "C", "C", "C", "C", "C", "C", "C", "C", "C", "C", "C", "C", "C", "C", "C", "C", "Rh", "Rh", "Mo", "Mo", "Rh", "Rh", "Rh", "Rh", "Mo", "Mo", "Rh", "Rh", "Rh", "Rh", "Rh", "Rh", "Mo", "Rh", "Rh", "Mo", "Rh", "Rh", "Rh", "Rh", "Mo", "Rh", "Rh", "Mo", "Rh", "Rh", "Rh", "Rh"], "cartesian_positions_angstrom": [[-1.096, 3.545, -12.836], [-7.706, 1.365, -12.836], [-6.054, 3.555, -12.808], [-2.748, 1.374, -12.808], [-3.635, 3.572, -11.51], [-5.168, 1.392, -11.509], [-0.136, 1.351, -11.516], [-8.666, 3.532, -11.516], [-7.733, 1.389, -10.277], [-1.068, 3.568, -10.279], [-2.632, 1.36, -10.229], [-6.169, 3.541, -10.227], [-8.786, 0.731, -8.48], [-0.014, 2.91, -8.482], [-5.053, 2.931, -8.48], [-3.743, 0.743, -8.483], [-2.504, 2.883, -8.468], [-6.291, 0.71, -8.469], [-1.261, 0.712, -8.46], [-7.538, 2.895, -8.454], [-3.767, 3.638, -8.066], [-5.023, 1.461, -8.07], [-8.81, 3.631, -8.037], [-10.065, 1.45, -8.04], [-7.541, 1.442, -7.956], [-1.258, 3.624, -7.959], [-2.513, 1.441, -7.927], [-6.285, 3.631, -7.928], [-8.809, 3.625, -6.435], [-3.769, 3.644, -6.442], [-10.07, 1.451, -6.438], [-5.026, 1.465, -6.444], [-7.538, 1.448, -6.398], [-2.515, 1.455, -6.392], [-1.26, 3.631, -6.403], [-6.286, 3.636, -6.394], [-10.066, 4.359, -5.922], [-8.808, 2.172, -5.924], [-5.025, 4.372, -5.924], [-3.774, 2.194, -5.92], [-6.282, 2.181, -5.906], [-7.551, -0.011, -5.907], [-2.512, -0.001, -5.908], [-1.254, 2.178, -5.908], [0.001, 0.003, -4.366], [-8.817, 2.185, -4.373], [-7.561, 0.001, -4.364], [-6.292, 2.179, -4.36], [-5.038, 0.002, -4.37], [-1.257, 2.182, -4.366], [-3.78, 2.18, -4.369], [-2.522, 4.361, -4.363], [-3.781, 0.726, -3.856], [-5.032, 2.908, -3.855], [-1.26, 0.729, -3.855], [-2.52, 2.908, -3.857], [-8.813, 0.734, -3.854], [-0.002, 2.908, -3.855], [-6.297, 0.726, -3.854], [-7.557, 2.906, -3.856], [-3.777, 0.727, -2.313], [-5.036, 2.907, -2.313], [-1.259, 0.727, -2.313], [-2.518, 2.907, -2.313], [-8.812, 0.727, -2.313], [0.0, 2.907, -2.313], [-6.294, 0.727, -2.313], [-7.553, 2.907, -2.313], [-2.518, 1.454, -1.799], [-3.777, 3.634, -1.799], [0.0, 1.454, -1.799], [-1.259, 3.634, -1.799], [-7.553, 1.454, -1.799], [-8.812, 3.634, -1.799], [-5.036, 1.454, -1.799], [-6.294, 3.634, -1.799], [-2.518, 1.454, -0.257], [-3.777, 3.634, -0.257], [0.0, 1.454, -0.257], [-1.259, 3.634, -0.257], [-7.553, 1.454, -0.257], [-8.812, 3.634, -0.257], [-5.036, 1.454, -0.257], [-6.294, 3.634, -0.257], [-1.259, 2.18, 0.257], [-2.518, 4.361, 0.257], [-8.812, 2.18, 0.257], [0.0, 4.361, 0.257], [-6.294, 2.18, 0.257], [-7.553, 4.361, 0.257], [-3.777, 2.18, 0.257], [-5.036, 4.361, 0.257], [-1.259, 2.18, 1.799], [-2.518, 4.361, 1.799], [-8.812, 2.18, 1.799], [0.0, 4.361, 1.799], [-6.294, 2.18, 1.799], [-7.553, 4.361, 1.799], [-3.777, 2.18, 1.799], [-5.036, 4.361, 1.799], [0.0, 2.907, 2.313], [-1.259, 0.727, 2.313], [-7.553, 2.907, 2.313], [-8.812, 0.727, 2.313], [-5.036, 2.907, 2.313], [-6.294, 0.727, 2.313], [-2.518, 2.907, 2.313], [-3.777, 0.727, 2.313], [-0.003, 2.909, 3.856], [-1.26, 0.723, 3.854], [-7.55, 2.916, 3.855], [-8.81, 0.725, 3.855], [-5.036, 2.909, 3.857], [-6.295, 0.731, 3.854], [-2.516, 2.901, 3.856], [-3.777, 0.726, 3.856], [-3.77, 3.632, 4.362], [-8.812, 3.635, 4.365], [-5.037, 1.457, 4.366], [-0.004, 1.454, 4.359], [-7.551, 1.459, 4.364], [-2.516, 1.449, 4.374], [-1.263, 3.632, 4.374], [-6.294, 3.638, 4.374], [-3.773, 3.632, 5.906], [-0.002, 1.454, 5.902], [-5.044, 1.452, 5.91], [-8.807, 3.634, 5.91], [-7.547, 1.448, 5.918], [-2.514, 1.456, 5.926], [-1.263, 3.635, 5.927], [-6.299, 3.631, 5.926], [-3.786, 2.176, 6.404], [-5.032, 4.358, 6.395], [-8.812, 2.176, 6.394], [0.006, 4.361, 6.401], [-7.554, 4.358, 6.444], [-6.296, 2.179, 6.442], [-2.521, 4.365, 6.439], [-1.254, 2.182, 6.438], [-8.808, 2.186, 7.929], [-5.035, 0.006, 7.929], [-10.066, 0.008, 7.959], [-3.78, 2.189, 7.962], [-2.518, -0.0, 8.04], [-1.263, 2.177, 8.04], [-6.29, 2.173, 8.067], [-7.55, 4.352, 8.069], [-10.064, 2.916, 8.456], [-3.784, 0.739, 8.46], [-8.816, 0.744, 8.468], [-5.029, 2.926, 8.471], [-6.266, 0.705, 8.482], [-7.575, 2.883, 8.48], [-1.24, 0.717, 8.483], [-2.536, 2.902, 8.485], [-8.691, 2.271, 10.228], [-5.154, 0.092, 10.229], [-3.59, 2.244, 10.281], [-0.184, 0.062, 10.278], [-2.657, 0.101, 11.518], [-1.117, 2.281, 11.517], [-7.689, 0.06, 11.51], [-6.156, 2.241, 11.511], [-5.269, 0.078, 12.809], [-8.575, 2.258, 12.809], [-0.157, 0.088, 12.837], [-3.616, 2.268, 12.838], [-2.71, 0.095, 14.203], [-1.062, 2.275, 14.203], [-7.744, 0.086, 14.187], [-6.1, 2.266, 14.187], [-3.527, 2.269, 15.538], [-8.669, 2.262, 15.521], [-5.174, 0.082, 15.521], [-0.245, 0.088, 15.538], [-7.738, 0.086, 16.834], [-6.105, 2.267, 16.835], [-2.703, 0.086, 16.874], [-1.07, 2.266, 16.873], [-8.562, 2.264, 18.17], [-3.634, 2.271, 18.187], [-0.138, 0.09, 18.187], [-5.28, 0.084, 18.17], [-2.708, 0.087, 19.522], [-1.064, 2.267, 19.521], [-7.745, 0.077, 19.505], [-6.098, 2.258, 19.505]]}}], "notes_on_the_results": {"notes": ["the search could add or remove atoms at the chemical potentials given, as if from a reservoir, and the interface energy includes what that gained; had the two crystals been their only source, with pure elements left over, the same cells would give 4.06 J/m², or less if those elements reacted in turn"]}, "run_times": ["structure search with the learned potential PET-MAD (188 atoms): 977 s on 16 vCPUs (AMD EPYC).", "r²SCAN relaxation in our DFT code (188 atoms): 470 s on 16 vCPUs (Intel Xeon).", "r²SCAN single point in our DFT code (188 atoms): 1,277 s on 16 vCPUs (Intel Xeon)."]}